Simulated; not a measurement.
{"step": "Al(iPr-amd)(CH3)2* → Al(iPr-amd)(CH3)* + CH3*", "abbreviations": {"iPr-amd": "N,N'-diisopropylacetamidinate, C8H17N2"}, "face": "NiAl(110)", "about": "Part of a network of reactions for the thermal atomic layer deposition of NiAl on itself. The slab was cut from the crystal at rev-vdW-DF2's lattice (a = 2.881 Å), and is 6.2 Å thick, with its lowest 50% of atoms held and Al and Ni outermost. In rev-vdW-DF2 it had the lowest surface energy of 8 endings of 5 low-index faces that aren't polar, each in its smallest cell, at chemical potentials midway between those of the film's equilibria with its two neighbouring solids. In rev-vdW-DF2's tests of this slab with Cl, CO and an adatom, a finer k-mesh than the energies' moved an energy of adsorption by up to 0.02 eV (1.2%), a wider cell (where the site was the same) by 0.01 eV (1.1%), and more held layers by 0.04 eV (2.9%), where the percentages are of those energies' mean size.", "method": "Plane-wave PAW DFT in our DFT code. rev-vdW-DF2 made the structures and vibrations, from starts that learned potentials proposed, and r²SCAN+rVV10, optB88-vdW and RPBE are single points on those structures. optB88-vdW is close kin to rev-vdW-DF2, so their agreement shows little, and RPBE has no dispersion, so it binds large fragments too weakly. A star marks what is adsorbed. Each fragment is alone in its cell on a clean face, where a film that grows is crowded and rough. Energies are electronic, with no zero-point energy unless they say so. The slab is Al56Ni56, with its lowest 56 atoms held, in a cell of 1.64 nm² by 25 Å, with a dipole correction. Its k-mesh is 2×2 shifted for structures and 3×3 for energies, which are extrapolated from a Gaussian smearing of 0.2 eV. Each energy had a search for lower electronic states. rev-vdW-DF2's also tested for a magnet, and the other methods have spin only where it found one. Wavenumbers are with the slab held still, so by the reduced mass the stretch of a bond to one of its atoms is too low, by up to about half where that atom is much the lighter. Reactants and products are each at their lowest found, and apart, from runs that aren't among those timed here. Free molecules and solids were relaxed in rev-vdW-DF2 too, in cells and meshes of their own, and each method has one cutoff for them and the slab. Atoms count as bonded within 1.22 times the sum of their covalent radii plus 0.1 Å, and hollows of different stacking aren't told apart.", "search": "The learned potential PET-MAD began 18 scans and 40 guesses with the bonds half made, and refined the lowest, which it also tried at 24 other places. Another learned potential climbed from 32 copies of the lowest tops. DFT tried 4 of the lowest paths, and a lower one may exist. Moves between sites and conformers are taken to be faster than the step. One calculator jumped between all these structures, which is the likely cause of any warning on its trajectory's energy.", "known_errors": ["Against 15 barriers of small molecules on Ru, Rh, Ir and NiAl, derived from measurements (three are those of functionals that match molecular beams, one of them RPBE), the mean absolute error was 0.41 eV (46% of the mean size) in rev-vdW-DF2, 0.50 (55%) in r²SCAN+rVV10, 0.35 (39%) in optB88-vdW and 0.16 (18%) in RPBE. On average rev-vdW-DF2 put the 7 from the gas 0.56 eV (77%) too low, the 5 splittings on the surface 0.29 eV (31%) too low and the 3 recombinations 0.28 eV (22%) too high. In rev-vdW-DF2, 29 differences between them of over 0.2 eV (0.87 on average) were 58% off, and 86% had the right sign. So rev-vdW-DF2 missed our pass mark (0.2 eV and 25%, with differences under 50% off and 85% right in sign). RPBE met it. Trends between faces are barely tested. No measured case had a halogen, a precursor or a large ligand, or was on Mo or a silicide.", "In all 26 whole reactions that were checked against tabulated enthalpies (of metal halides, carbonyls and RuO₄), all four methods put the way from the gaseous precursor to the film too far uphill, by a mean 1.6 to 1.9 eV a molecule (47% to 57% of the mean size). Their spread doesn't show this error, and how it's shared among the steps is unknown.", "A random 162 steps were searched again on PET-MAD alone, about three times as hard and from another seed. In rev-vdW-DF2 its top was over 0.1 eV lower (about 14% of a typical barrier) in 24, and that much higher in 11. Only 10 of the lower ones were converged saddles that lead to the products, and those were at most 0.5 eV lower.", "As a test of the program alone, VASP made r²SCAN+rVV10 single points on the same structures for 1099 steps of smaller fragments without spin. Its barriers differed from our DFT code's by a mean 0.004 eV (0.6% of their mean size), and by at most 0.03."], "outcome": "The top is a saddle that was converged on DFT's forces, with a negative curvature along its mode. DFT relaxations from its two sides gave the structures before and after it. Those could stop at 0.05 eV/Å, so either may be a shelf and no true minimum.", "top_above_the_reactants_eV": {"optB88-vdW": 0.14, "RPBE": 0.89}, "top_above_the_free_molecule_eV": {"r²SCAN+rVV10": -0.92, "optB88-vdW": -0.89, "RPBE": 1.33, "signs": "differ, but only by RPBE's"}, "reaction_energy_eV": {"rev-vdW-DF2": -0.41, "r²SCAN+rVV10": -0.68, "optB88-vdW": -0.21, "RPBE": 0.36, "range": "1.04 eV, 251% of their mean size (0.47 eV without RPBE)", "signs": "differ, but only by RPBE's"}, "rates": {"about": "By transition-state theory, at kT/h over the highest in free energy of the top and the two sides, with no tunnelling, diffusion or count of equivalent paths. Where two fragments meet, a constant is per site, and is to be multiplied by both coverages. The adsorbate's atoms vibrate harmonically on a rigid slab, with imaginary modes and those under 50 cm⁻¹ raised to that, which understates the entropy of what is loosely bound.", "°C": [200, 300, 400], "forward": {"rev-vdW-DF2_zero_point_change_to_the_top_eV": 0.04, "rev-vdW-DF2_prefactor_over_the_top_at_300_°C_per_s": "1.4e+10", "log10_rate_constant_per_s": {"rev-vdW-DF2": [9.3, 9.4, 9.5], "r²SCAN+rVV10": [10.3, 10.2, 10.2], "optB88-vdW": [8.3, 8.6, 8.8], "RPBE": [0.2, 1.9, 3.1], "range": [10.1, 8.3, 7.1], "range_without_RPBE": [2.0, 1.6, 1.4]}}, "backward": {"rev-vdW-DF2_zero_point_change_to_the_top_eV": 0.04, "rev-vdW-DF2_prefactor_over_the_top_at_300_°C_per_s": "2.9e+12", "log10_rate_constant_per_s": {"rev-vdW-DF2": [7.1, 8.1, 8.7], "r²SCAN+rVV10": [5.3, 6.5, 7.4], "optB88-vdW": [8.3, 9.0, 9.5], "RPBE": [6.3, 7.4, 8.1], "range": [3.0, 2.5, 2.1], "range_without_RPBE": [3.0, 2.5, 2.1]}}, "from_the_gas": {"about": "Of an ideal gas that is trapped at every collision, and then either leaves or takes this step, on 15 sites a nm².", "collisions_per_site_and_s_at_10_Pa": [5700.0, 5200.0, 4800.0], "log10_chance_per_collision": {"rev-vdW-DF2": [-0.7, -1.9, -2.8], "r²SCAN+rVV10": [-0.1, -0.7, -1.7], "optB88-vdW": [-0.1, -0.9, -1.9], "RPBE": [-23.1, -20.5, -18.6], "range": [23.0, 19.8, 16.9], "range_without_RPBE": [0.6, 1.2, 1.1]}}}, "in_rev-vdW-DF2": {"apart": {"Al(iPr-amd)(CH3)2*": "no bond to the slab", "Al(iPr-amd)(CH3)*": "Al to 1 Al and 1 Ni; N to 1 Al", "CH3*": "C to 1 Al and 2 Ni"}, "along_the_path": {"before": {"eV_against_the_top_on_the_structures_mesh": -0.08, "parting_Al1–C2_Å": 2.16, "bonded": "Al to 2 Al and 2 Ni; C to 1 Al; N to 1 Al"}, "top": {"eV_against_the_top_on_the_structures_mesh": 0.0, "parting_Al1–C2_Å": 2.59, "bonded": "Al to 2 Al and 1 Ni; C to 1 Al; N to 1 Al"}, "after": {"eV_against_the_top_on_the_structures_mesh": -0.24, "parting_Al1–C2_Å": 3.75, "bonded": "Al to 2 Al and 1 Ni; C to 1 Al and 2 Ni; N to 1 Al"}}, "at_the_top": {"bonds_to_the_slab_Å": {"Al1–Ni(s)": [2.41], "Al1–Al(s)": [2.8, 2.86], "C2–Al(s)": [2.1], "N26–Al(s)": [2.09]}, "own_bonds_Å": {"Al1–C6": 1.98, "C10–C14": 1.5, "Al1–N15": 1.95, "C14–N15": 1.32, "N15–C16": 1.48, "C16–C18": 1.53, "C16–C22": 1.53, "Al1–N26": 2.41, "C14–N26": 1.36, "N26–C27": 1.49, "C27–C29": 1.53, "C27–C33": 1.54}, "bader_charge_e": -0.31, "bader_charges_e": {"Al1": 2.1, "C2": -0.73, "C6": -0.67, "C10": 0.02, "C14": 0.98, "N15": -1.35, "C16": 0.35, "C18": 0.01, "C22": 0.03, "N26": -1.37, "C27": 0.31, "C29": 0.02, "C33": 0.01}, "work_function_eV": {"clean": 4.87, "with_it": 3.93}, "d_band_centre_of_the_bonded_atoms_when_clean_eV": -1.54, "largest_move_of_a_slab_atom_Å": 0.4, "wavenumbers_cm-1": "102i 43 51 65 71 87 96 113 126 129 137 147 168 176 183 189 199 212 215 228 238 257 271 289 302 335 366 385 389 420 423 436 497 566 580 591 602 611 661 671 696 765 810 863 899 902 912 928 929 982 1012 1041 1103 1109 1120 1124 1145 1167 1172 1184 1287 1293 1308 1340 1343 1349 1351 1366 1367 1371 1392 1394 1403 1408 1414 1421 1426 1431 1435 1442 1447 1450 1453 1465 1520 2762 2895 2918 2924 2925 2931 2938 2948 2959 2964 2981 2986 2993 2997 2999 3011 3012 3013 3018 3025 3041 3046 3109", "structure_Å": "Al1 0.00 0.00 2.10; C2 -1.05 2.37 2.25; H3 -0.66 1.87 3.15; H4 -2.14 2.37 2.35; H5 -0.70 3.41 2.31; C6 -1.35 -0.66 3.39; H7 -1.67 -1.68 3.14; H8 -0.97 -0.65 4.43; H9 -2.25 -0.03 3.35; C10 3.30 -0.71 4.29; H11 4.27 -0.91 3.81; H12 3.39 0.18 4.92; H13 3.07 -1.56 4.94; C14 2.23 -0.54 3.26; N15 1.61 0.60 3.02; C16 1.98 1.93 3.55; H17 1.45 2.63 2.88; C18 3.46 2.31 3.44; H19 4.10 1.87 4.21; H20 3.55 3.41 3.53; H21 3.87 2.04 2.45; C22 1.43 2.15 4.96; H23 0.36 1.93 5.01; H24 1.58 3.20 5.26; H25 1.94 1.52 5.70; N26 1.79 -1.57 2.48; C27 1.87 -2.99 2.95; H28 1.50 -3.56 2.07; C29 0.91 -3.28 4.10; H30 0.99 -4.34 4.38; H31 1.13 -2.67 4.99; H32 -0.13 -3.08 3.80; C33 3.28 -3.54 3.23; H34 4.03 -3.09 2.55; H35 3.27 -4.62 3.04; H36 3.61 -3.39 4.27; Al(s) 1.75 -1.47 0.39; Al(s) -0.71 1.95 0.22; Ni(s) -0.56 -0.56 -0.18"}}, "notes": ["Whatever has over nine atoms other than H is in a wider cell than the rest. Each energy is taken against its own cell's clean slab.", "In RPBE the reactant lies above the free molecule at this structure, so that method's rates here mean little.", "No barrier was sought between the gas and its adsorbed state.", "In r²SCAN+rVV10 the top lies below the reactants or the products, so the barrier is only the rise to the higher of those."], "run_times": ["a search for a fragment's poses with the learned potential PET-MAD (148 atoms): 1,147 s on 16 vCPUs (AMD EPYC).", "a search for a step's saddles with the learned potential PET-MAD (148 atoms): 2,867 s on 16 vCPUs (Intel Xeon).", "rev-vdW-DF2 search for a saddle and its ends in our DFT code, with the learned potential PET-MAD choosing the steps, 2 runs (148 atoms): 602 to 2,360 s each on 16 vCPUs (AMD EPYC, Intel Xeon).", "rev-vdW-DF2 relaxation of a slab in our DFT code (112 atoms): 39 s on 16 vCPUs (AMD EPYC).", "rev-vdW-DF2 single point on a slab in our DFT code, with a search for lower electronic states, 3 runs (112 to 148 atoms): 30 to 1,527 s each on 16 vCPUs (AMD EPYC, Intel Xeon).", "r²SCAN+rVV10 single point on a slab in our DFT code, with a search for lower electronic states, 2 runs (112 to 148 atoms): 181 to 377 s each on 16 vCPUs (AMD EPYC, Intel Xeon).", "optB88-vdW single point on a slab in our DFT code, with a search for lower electronic states, 2 runs (112 to 148 atoms): 49 to 125 s each on 16 vCPUs (AMD EPYC).", "RPBE single point on a slab in our DFT code, with a search for lower electronic states, 2 runs (112 to 148 atoms): 39 to 92 s each on 16 vCPUs (AMD EPYC).", "searches for saddles and their ends with a learned potential, and not DFT (148 atoms): 25 s on one shared H100.", "rev-vdW-DF2 force constants of an adsorbate by finite differences in our DFT code, 6 runs (148 atoms): 828 to 2,240 s each on 16 vCPUs (AMD EPYC, Intel Xeon)."]}